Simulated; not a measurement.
{"formula": "YbRh3C", "space_group": "Pm-3m", "property": "Bader charges", "method": {"name": "r²SCAN, with Bader's analysis of the density", "program": "our DFT code", "known_error": "In our tests on over 100 crystals, our DFT code's and VASP's mean charges of an element differed by 0.01 e in the median, and by about 0.3 e at most, in perchlorates, where our DFT code's match a calculation with all the electrons."}, "notes": ["A Bader charge is not an oxidation state: in a salt it's usually smaller, and in an alloy it also counts how the atoms share the space.", "Our own script averages the atoms' charges, and gives any maximum of the density on a bond between two like atoms of a non-metal or metalloid to those atoms.", "Electrons between the atoms, as in an electride, count as an atom's unless the density has a maximum there.", "The values leave out spin–orbit coupling.", "The remaining notes are on the crystal's structure and ground state.", "r²SCAN binds trivalent Yb too weakly, by about 0.6 eV for each Yb atom beyond its usual error, and divalent YbCl₂ by 0.4, in our tests against measurement. It also puts Yb's filled 4f levels too high, which narrows the gap of a compound of divalent Yb or closes it.", "r²SCAN can give a metal moments that are too large, or that the real one lacks, and can choose the wrong order."], "caution": "The crystal's structure or ground state is in some doubt; see the notes after the results.", "structure": {"cell": {"a": 4.132}, "sites": [["Yb", "1a", 0, 0, 0], ["Rh", "3c", 0, 0.5, 0.5], ["C", "1b", 0.5, 0.5, 0.5]], "relaxed_in": "r²SCAN", "starting_structure": "a calculated one from the Materials Project"}, "values": {"mean_charges_e": {"Yb": 1.52, "Rh": -0.24, "C": -0.79}, "mean_basin_volumes_Å3": {"Yb": 13.4, "Rh": 16.5, "C": 7.6}}, "ground_state": {"method": "r²SCAN", "program": "our DFT code", "energy_above_hull_meV_per_atom": 0, "magnetic_order": "antiferromagnetic", "kind_of_order_is_decided_in_this_method": false}, "notes_on_the_results": {"notes": ["The remaining notes are on the crystal's structure and ground state.", "The magnetic order is undecided, since the states that were compared may fill their orbitals differently."]}, "run_times": {"this_property": ["Our DFT code, r²SCAN single point with Bader charges (10 atoms, 576 k-points, spin-polarised): 3.7 min on 4 vCPUs (AMD EPYC)."]}}